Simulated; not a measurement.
{"formula": "YMgCo2Ge2", "space_group": "P-3m1", "property": "magnetocrystalline anisotropy and orbital moments", "method": {"name": "r²SCAN with spin–orbit coupling, in the projected form, by second variation, summed by tetrahedra", "program": "dft", "known_error": "On 20 ferromagnetic metals in our tests, given their measured structures and orders, it had the measured easy direction for 16 and the anisotropy constant within a factor of two for 10, but another order can reverse its sign. r²SCAN has no unique form for spins that can tilt. On 60 random magnets with small cells, in the DFT code but with smearing, older PAW data and coarser k-meshes, the spin–orbit part in its multicollinear form, which we trust less, differed from the projected form's by a median of 21%, and had the other sign for 6. In the projected form, second variation came within 10% of self-consistent runs for 56 of the 58 of those that had both."}, "notes": ["The anisotropy is for 0 K, and includes the dipolar energy. We haven't tested the orbital moments against measurements.", "The remaining notes are on the crystal's structure and ground state.", "r²SCAN puts the magnetic metals Cr, Fe and Co too low in energy beside many of their compounds, so one that has been made can seem unstable, most of all where that element is among its competing phases.", "r²SCAN can give a metal moments that are too large, or that the real one lacks, and can choose the wrong order."], "caution": "The crystal's structure or ground state is in some doubt; see the notes after the results.", "structure": {"cell": {"a": 4.115, "c": 6.643}, "sites": [["Y", "1a", 0, 0, 0], ["Mg", "1b", 0, 0, 0.5], ["Co", "2d", "1/3", "2/3", 0.3487], ["Ge", "2d", "1/3", "2/3", 0.7204]], "relaxed_in": "r²SCAN", "starting_structure": "a calculated one from the Alexandria database"}, "values": {"anisotropy_constant_MJ_per_m3": -0.34, "anisotropy_energy_meV_per_magnetic_atom": -0.1, "easy_plane_at_right_angles_to": "c", "direction_is_clear_of_the_k_point_error": true, "field_that_turns_it_out_of_the_plane_T": 4.0, "spin_magnetisation_T": 0.21, "orbital_moments_μB": {"spins along c": {"Y": -0.008, "Co": 0.043}, "spins along a": {"Y": -0.013, "Co": 0.063}}}, "ground_state": {"method": "r²SCAN", "program": "dft", "energy_above_hull_meV_per_atom": 75, "magnetic_order": "ferromagnetic", "kind_of_order_is_decided_in_this_method": false}, "notes_on_the_results": {"notes": ["Spin–orbit coupling is added to the collinear state by second variation. In r²SCAN the spin moments within atomic spheres are Y −0.05, Co 1.01 μB.", "The spins lie in the plane at right angles to c. Along c they cost 0.103 meV per magnetic atom more, so K = −0.340 MJ/m³, to within about 0.020 from the k-points and how they are summed.", "In meV per magnetic atom, the energy along a less that along c is made of −0.094 from spin–orbit coupling in second variation with smearing, −0.008 from removing the smearing and −0.001 from the dipolar fields between the atoms (without a sample's shape). Half the change in each element's spin–orbit energy is Y −0.008, Mg +0.000, Co −0.086, Ge +0.002. That splits what two elements cause together equally between them, and would add up to the first part if second order were exact.", "Orbital moments are means over a site's atoms, projected on orthogonalised (Löwdin) atomic orbitals, in second variation, and positive where parallel to the atom's spin.", "As a magnet it has no easy axis, and so no magnetic hardness.", "The dipolar part is summed over the spin density of the run without spin–orbit coupling. It leaves out each atom's field on itself, taking an atom to be all the points that lie nearest to it. With touching spheres as the atoms, it would be −0.002 meV per magnetic atom, in place of −0.001.", "In its projected form, r²SCAN sees the spin density only along the direction that is being tested, so a tilt of the spins away from that direction has no exchange field.", "The finest k-mesh has 3,600 points. The directions' energies are summed on it by tetrahedra, which have no smearing but converge more slowly with the k-mesh. The density, the spin and orbital moments and the elements' shares have a Gaussian smearing of 0.1 eV. The PAW data and the cutoff, of 561 eV, are the defaults of the DFT code.", "The remaining notes are on the crystal's structure and ground state.", "The magnetic order is undecided, since the lowest states are too close to rank with confidence."]}, "run_times": {"this_property": ["r²SCAN single point (6 atoms, 450 k-points, spin-polarised): 12 s on 4 vCPUs (Intel Xeon).", "NumPy and SciPy, dipolar sum over the spin density: 2 s on 4 vCPUs (Intel Xeon).", "r²SCAN single point with force-theorem magnetic anisotropy, continued from the converged state (6 atoms, 450 k-points, 3,600-point k-mesh for the non-self-consistent bands, spin-polarised): 71 s on 4 vCPUs (Intel Xeon).", "Together these used 5.7 vCPU-minutes."]}}